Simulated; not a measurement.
{"formula": "SmPO4", "space_group": "P2_1/c", "property": "relaxed structure and ground state", "method": {"name": "LDA", "program": "our DFT code", "in_general": "The crystal is relaxed with density functional theory in our DFT code, a plane-wave PAW code, using LDA, the local density approximation, with spin. DFT starts from a learned potential's guess (PET-MAD or PET-OMat) where that lies near the starting structure, and from the starting structure too where the guess goes far. A few collinear magnetic orders are tried wherever a moment survives, and the relaxation keeps the starting symmetry unless such an order lowers it. All this is at 0 K, for perfectly ordered crystals, without zero-point energy, spin–orbit coupling, a Hubbard U or long-range dispersion forces.", "caveats": ["Holding 4f in the core can leave false steps in formation energy against La and Lu, which keep it in the valence. We haven't measured them in LDA. A frozen 4f shell overstates the lanthanides' contraction. In our r²SCAN tests against measured cells, insulators' volumes were typically 2% too large with Pr or Nd and 1 to 2% too small with Dy to Tm, against 0.5% too large with Y, La or Lu.", "Its PAW files were made for PBE, and in tests two programs' LDA formation energies typically differed by 0.01 eV per atom, and by 0.02 in oxides.", "Our PAW files hold the 4f electrons of Sm in the core, as those of a trivalent ion, so its 4f moments and levels are left out unless a method treats that shell by name."]}, "notes": ["Sm is calculated as trivalent, with its 4f electrons held in the core, so their moment and levels are left out. Its PAW file is pslibrary's, regenerated by Quantum ESPRESSO 7.5's atomic code with an added f projector that was set by agreement with VASP.", "Holding 4f in the core can leave false steps in formation energy against La and Lu, which keep it in the valence. We haven't measured them in LDA. A frozen 4f shell overstates the lanthanides' contraction. In our r²SCAN tests against measured cells, insulators' volumes were typically 2% too large with Pr or Nd and 1 to 2% too small with Dy to Tm, against 0.5% too large with Y, La or Lu."], "structure": {"cell": {"a": 6.263, "b": 6.805, "c": 7.934, "beta": 126.15}, "sites": [["Sm", "4e", 0.1812, 0.1558, 0.2807], ["P", "4e", 0.3117, 0.6621, 0.1979], ["O", "4e", 0.1157, 0.6638, 0.6168], ["O", "4e", 0.188, 0.5018, 0.2511], ["O", "4e", 0.3406, 0.6039, 0.0253], ["O", "4e", 0.4046, 0.2121, 0.1202]], "relaxed_in": "LDA", "starting_structure": "a measured one from the Crystallography Open Database", "before_relaxation": {"space_group": "P2_1/c", "cell": {"a": 6.365, "b": 6.888, "c": 8.049, "beta": 126.3}, "sites": [["Sm", "4e", 0.1834, 0.1564, 0.2815], ["P", "4e", 0.3096, 0.6618, 0.1966], ["O", "4e", 0.1186, 0.6659, 0.6178], ["O", "4e", 0.1906, 0.502, 0.2501], ["O", "4e", 0.3354, 0.6025, 0.0252], ["O", "4e", 0.4104, 0.2125, 0.1217]]}}, "values": {"volume_Å3_per_atom": 11.38, "density_g_per_cm3": 5.97, "formation_energy_eV_per_atom": -3.363, "band_gap_eV": 5.89, "least_direct_gap_eV": 5.96, "magnetic_order_without_4f_moments": "none"}, "measured": ["Measured at an unlisted temperature: a = 6.365 Å, b = 6.888 Å, c = 8.049 Å and β = 126.30° (Ni et al., American Mineralogist 80, 21, 1995; COD 9001651). The relaxed volume is 4.0% smaller. In the measured cell, the relaxed fractional coordinates put every atom within 0.04 Å of its measured place."], "notes_on_the_results": {"notes": ["Relaxed SmPO₄: space group P2_1/c, 24 atoms in the primitive cell, 11.38 Å³ per atom, 5.97 g/cm³", "Neighbours: Sm has 9 O at 2.36 to 2.72 Å [1 more O at 3.14 Å]. P has 4 O (2 at 1.53, 1 at 1.54 and 1 at 1.55 Å). O1 has 1 P at 1.55 Å and 3 Sm (1 at 2.44, 1 at 2.55 and 1 at 2.72 Å). O2 has 1 P at 1.53 Å and 2 Sm at 2.37 and 2.41 Å. O3 has 1 P at 1.54 Å and 2 Sm at 2.37 and 2.45 Å. O4 has 1 P at 1.53 Å and 2 Sm at 2.36 and 2.41 Å. The shortest Sm–Sm distance is 3.96 Å.", "Formation energy: −3.363 eV per atom, from rhombohedral Sm (space group R-3m), black P (space group Cmce; measured enthalpies start from red P or else from white P, which lies higher) and O₂ molecules.", "Magnetism: no moments survive from a start with parallel spins. Sm's 4f moment is left out, since its 4f electrons are held in the core.", "Band gap (LDA): 5.89 eV, indirect, from the zone-boundary point k = (0.5, 0, 0) to Γ. The least direct gap is 5.96 eV, at Γ. Here k is in the reciprocal axes of the conventional cell."]}, "run_times": {"this_calculation": ["The learned potential PET-OMat, first guess at the structure, which DFT may not use (24 atoms): 10 s on 4 vCPUs (AMD EPYC).", "Our DFT code, LDA single point, 2 runs (24 atoms): 11 s (36 k-points, spin-polarised) and 17 s (144 k-points) on 4 vCPUs (AMD EPYC).", "Our DFT code, LDA relaxation (24 atoms, 36 k-points, 6 steps): 25 s on 16 vCPUs (Intel Xeon).", "Our DFT code, LDA single point with band energies (24 atoms, 36 k-points, bands at 85 k-points): 9 s on 16 vCPUs (AMD EPYC).", "Our DFT code, LDA single point with band energies (24 atoms, 36 k-points, bands at 10 k-points): 9 s on 4 vCPUs (AMD EPYC).", "Together these used 12 vCPU-minutes."]}}